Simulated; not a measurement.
{"formula": "SrTiTeO6", "space_group": "P-31c", "property": "large polarons", "method": {"name": "r²SCAN, by Fröhlich's model and Feynman's solution of it, from the band masses, the Born charges and the vibrations at Γ", "program": "dft", "known_error": "In our tests on six simple semiconductors and halides, the electrons' coupling lay within 20% of the value that follows from measurements in five (listed by Devreese, arXiv:cond-mat/0004497) and was half of it in CuCl (whose measured phonon we took from memory), and holes, edges of d or f bands and compounds of Pb, Bi or Po weren't tested."}, "notes": ["Spin–orbit coupling is left out. Where an edge is made of the levels of Te, other than s levels, it can change that carrier's mass severalfold, and the other values change with the mass.", "Masses are in electron masses, at the polar phonons' energy from each band edge, and α is the Fröhlich coupling. The model leaves out short-range forces, which can trap a carrier whatever its α.", "The remaining notes are on the crystal's structure and ground state.", "In a wide-gap oxide of Ti, V, Nb, Ta, Mo or W, the gap in r²SCAN is typically 0 to 15% below the measured edge of absorption, by our tests."], "values": {"electron_frohlich_coupling": null, "electron_polaron_binding_meV": null, "electron_polaron_mass_m_e": null, "hole_frohlich_coupling": 5.72, "hole_polaron_binding_meV": null, "hole_polaron_mass_m_e": null, "mean_longitudinal_polar_phonon_meV": 65}, "structure": {"cell": {"a": 5.198, "c": 10.709}, "sites": [["Sr", "2b", 0, 0, 0], ["Ti", "2c", "1/3", "2/3", 0.25], ["Te", "2d", "2/3", "1/3", 0.25], ["O", "12i", 0.006, 0.3852, 0.649]], "relaxed_in": "r²SCAN", "starting_structure": "a calculated one from the Alexandria database"}, "ground_state": {"method": "r²SCAN", "program": "dft", "energy_above_hull_meV_per_atom": 0, "magnetic_order": "none"}, "notes_on_the_results": {"notes": ["ε∞ is 3.74 and ε₀ is 12.7, and 1/ε∞ − 1/ε₀, as a mean over directions, is 0.189. The longitudinal polar modes that screen most lie between 21 and 91 meV. One mean stands for them only roughly.", "Electrons, at Γ: the conductivity mass is 1.1, and α uses ⟨√m⟩² = 1.6, over 2 bands. Summed over the polar modes, α is 3.87, and with a mean phonon of 61 meV the length √(ħ/2mω) is 6.2 Å. The polaron is bound by 248 meV, and its mass is 4.1. With the band's anisotropy, the coupling is taken to add to the polaron's mass as α = 4.93 would in a round band. The bands' mixing, which is left out, would make the polaron heavier. By direction and band, the masses run from about 0.72 to 130 or more, so one mass stands for them only roughly. None of these numbers for the electrons counts as a value, since in some directions their band turns back short of the energy at which its mass is fitted, which can make the conductivity mass several times too light.", "Holes, at M: the conductivity mass is 3.8, and α uses ⟨√m⟩² = 4.0. Summed over the polar modes, α is 5.72, and with a mean phonon of 64 meV the length √(ħ/2mω) is 3.9 Å. The polaron is bound by 407 meV, and its mass is 22. The polaron's binding and mass count as no value, since so strongly coupled a carrier may well trap itself and hop, which a large polaron's model doesn't describe. Another valley at Γ, 0.12 eV further from the gap, is left out."]}, "run_times": {"this_property": ["r²SCAN DFPT Γ-point phonons, permittivity and Born charges with their ground state (18 atoms, 48 k-points, further k-points of its own for the field's response): 33 s on 16 vCPUs (Intel Xeon).", "r²SCAN single point with band energies, 2 runs (18 atoms, 48 k-points): 7 s (bands at 56 k-points) and 21 s (bands at 98 k-points) on 16 vCPUs (Intel Xeon).", "r²SCAN single point with band energies, 2 runs (18 atoms, 48 k-points, bands at 3 k-points): 10 to 14 s each on 4 vCPUs (Intel Xeon).", "Together these used 18 vCPU-minutes."]}}